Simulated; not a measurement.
{"film": "amorphous In–Zn oxide (In:Zn = 1:5)", "defect": "one H in an oxygen vacancy", "method": "Plane-wave PAW DFT in VASP 6.6.1, with the potentials In_d, Ga_d_GW, Zn, O and H, at 450 eV, in a periodic amorphous cell of about 72 metal atoms, made self-consistent at the one k-point (¼, ¼, ¼). Each run begins with a rough one in PBEsol, which in a charged cell gives a BRMIX warning, as it starts from neutral atoms. Every run is a single point at a structure that r²SCAN relaxed in our DFT code, in a cell that a learned potential had quenched. A defect's structure is a minimum from a search about one site. It needn't be the lowest there, nor its charge the stable one. The cell has one defect for about 100 O, and a uniform background cancels any charge. Its O are matched to the perfect film's by the least movement, which also names any vacant site, and a distance from the defect is from the nearest of that site and its H. r²SCAN and LAK are meta-GGAs, and HSE06 is a screened hybrid. A shift is a core electron's binding energy, as XPS sees it, less its element's mean in the perfect cell. An initial-state shift has no hole, and is that of the depth of r²SCAN's 1s level, for the metals too. A shift with the hole comes from the cost in total energy of taking an electron from one atom's O 1s, In 3d, Ga 2p or Zn 2p shell and out of the cell, while the valence electrons relax, without spin, and the atoms and the other core electrons are held. That cost less the 1s level's depth is set against its mean over eight O, or two atoms of that metal, drawn at random from the perfect cell, and the difference is added to the initial-state shift. A defect's cell is aligned with the perfect one on the levels of the half of the atoms that lie furthest from the defect. The atoms described are any hydroxyl's O, the nearest metal to any H on metal and, where electrons are trapped, the nearby metal or pair of metals whose spheres gain most s electrons in r²SCAN. Beside an H, those must also match the metals that hold the electrons in our DFT code. If that leaves no O or no metal, the most changed one is added, which is that within 4 Å whose 1s level the defect moves most, up or down. In, Ga and Zn count as bonded to O within 2.65, 2.35 and 2.5 Å, and to H within 2.45, 2.2 and 2.25, and H to O within 1.3.", "film's_making": "The film is modelled by 6 cubic, periodic and stoichiometric cells of 150 atoms, with no surface and no hydrogen of their own. A learned potential cooled each from a melt, at 30 K/ps from 1,900 to 700 K, at no pressure. Most compositions were cooled more slowly, but those like this one then tend to crystallise. 2 more of this film's cells were dropped for beginning to crystallise. r²SCAN relaxed the cells to zero pressure, though a cube keeps a shear stress of about 1 GPa, and aged them: it put a vacancy (neutral, and +2) or a proton at each O, or a hydride beside each metal atom, relaxed, undid that and relaxed again, and kept any form that was over 0.04 eV lower with no O–O or metal–metal bond. A wider search can still find lower ones. A sputtered or ALD film isn't made so, and its structure may differ.", "known_errors": "An initial-state shift can have the wrong sign beside a defect: in our first 450 or so defects, r²SCAN's hole added 0.4 to 1.0 eV at a hydroxyl, and took 0.3 to 1.0 eV from a metal with trapped electrons, 0.2 ± 0.1 from a hydride's metal and 0.1 ± 0.2 from an O beside a vacancy. Beside a charged defect that was alone, with no free carriers, the shifts would be roughly 0.2 eV higher for each positive charge and lower for each negative one, which can be 100% of them, and that isn't added. The few drawn atoms leave the zero of the shifts with a hole unsure by about 0.04 eV, or 8% of a shift of 0.5 eV. In five defects' cells, a cutoff of 600 eV or four k-points moved r²SCAN's shifts by at most 0.01 eV, or 2% of their mean size. Between gases, such shifts were within about 5% of those of PySCF with all electrons, though each metal had only two or three gases. No larger cell was tried, and no second code has repeated a film.", "lab_check": "Against hydroxyls' measured O 1s shifts in eight crystalline hydroxides and oxyhydroxides, r²SCAN's were 14% (0.16 eV) off on average, mostly too small, which passes our bar of 25%. LAK's and HSE06's were 12% off. In amorphous InGaZnO₄, ZnGa₂O₄ and ZnAl₂O₄, seven separations of O 1s from a metal's line, less the same in that metal's own oxide, were 92% (0.23 eV) off in r²SCAN, which misses that bar, though the sources themselves scatter by 0.1 to 0.3 eV. The shifts of metal–metal bonds in GaSe and InSe had the right sign and were 33% too small, but are too few for a test. No shift at a vacancy or a hydride was checked.", "series": "XPS shifts: single H atoms in oxygen vacancies in amorphous In–Zn oxide (In:Zn = 1:5)", "cell": {"name": "cell 3, site 128", "atoms_with_no_defect": "In12 Zn60 O78", "side_Å": 12.24, "film's_density_g/cm³": 5.92}, "charge": "+1", "hydrogen_is": "H on metal", "metals_about_the_vacant_site_in_the_perfect_film": "In2Zn2", "atoms_within_4_Å_of_the_defect_or_described_below,_by_their_numbers_in_this_cell,_xyz_in_Å": "the vacant site: 0.30 0.30 -0.15; H 149: 0.00 0.00 0.00; Zn 48: 0.36 -1.16 1.25; Zn 31: 0.96 2.22 -0.10; In 11: -1.87 0.69 -0.38; O 112: 1.46 1.67 1.69; O 86: -1.78 1.64 1.43; O 99: -1.37 -1.48 2.04; In 2: 2.68 -0.07 -1.70; O 105: 0.22 2.43 -2.11; O 107: 2.62 1.90 -1.03; O 80: 1.16 -1.41 -2.42; O 100: -1.82 0.16 -2.41; O 118: 0.74 -2.91 0.46; O 145: 3.14 -0.95 0.16; Zn 41: 0.22 -2.83 -1.42; Zn 44: 2.84 0.11 1.85; Zn 19: -0.16 2.26 2.57; O 87: 1.56 -1.01 2.86; Zn 40: -2.00 0.18 2.84; O 135: -3.46 -0.73 -0.07; O 76: -1.81 -2.86 -1.09; Zn 25: -0.51 -0.87 -3.45; Zn 14: -2.59 -2.39 0.67; O 72: 0.43 4.06 0.22; Zn 56: -1.11 1.82 -3.40; Zn 22: 2.69 -2.86 0.47", "atoms": [{"line": "O 1s of atom 105", "is": "the most changed O within 4 Å", "neighbours_(and_how_many_O_each_metal_has)": "Zn at 1.95 Å (4 O), Zn at 1.96 Å (4 O), Zn at 2.15 Å (4 O), In at 2.18 Å (6 O)", "from_the_defect_Å": 2.9, "in_the_perfect_film": "Zn at 1.90 Å (4 O), Zn at 1.90 Å (4 O), In at 2.09 Å (6 O)", "moved_from_there_Å": 0.24, "initial-state_shift_in_r²SCAN_eV": 0.15, "of_which_the_change_from_the_perfect_film_eV": 0.57, "shift_with_the_hole_eV": {"r²SCAN": 0.03, "LAK": 0.05, "HSE06": 0.04}}, {"line": "Zn 2p of atom 48", "is": "the nearest metal to an H on metal", "neighbours": "O at 1.93, 1.96 and 2.01 Å; H at 1.75 Å; nearest metal Zn at 2.85 Å", "from_the_defect_Å": 1.75, "in_the_perfect_film": "O at 1.98, 1.98, 1.99 and 2.00 Å; nearest metal Zn at 2.94 Å", "moved_from_there_Å": 0.19, "initial-state_shift_in_r²SCAN_eV": 0.56, "of_which_the_change_from_the_perfect_film_eV": 0.72, "shift_with_the_hole_eV": {"r²SCAN": 0.25, "LAK": 0.25, "HSE06": 0.25}}], "other_atoms_within_4_Å": {"columns": "the atom (and its neighbours), its distance from the defect in Å, its initial-state shift in r²SCAN, and the change in that from the perfect film, in eV", "rows": ["Zn 31 (4 O) 2.02 0.27 0.42", "In 11 (4 O and 1 H, was 5 O) 2.03 0.63 0.24", "O 112 (Zn4) 2.57 -0.01 0.32", "O 86 (InZn3) 2.82 0.34 0.07", "O 99 (Zn4) 2.87 0.09 0.00", "In 2 (5 O) 2.87 0.40 0.08", "O 107 (In2Zn2) 2.95 0.16 0.20", "O 80 (InZn3) 2.97 0.60 0.03", "O 100 (InZn3) 3.02 0.19 0.17", "O 118 (Zn4) 3.04 0.13 0.14", "O 145 (InZn3) 3.12 0.54 0.22", "Zn 41 (4 O) 3.18 0.05 0.07", "Zn 44 (4 O) 3.24 0.25 -0.23", "Zn 19 (4 O) 3.39 -0.11 0.00", "O 87 (Zn4) 3.41 0.18 0.10", "Zn 40 (4 O) 3.48 0.17 -0.02", "O 135 (InZn3) 3.54 0.09 0.00", "O 76 (InZn3) 3.56 0.03 0.01", "Zn 25 (4 O) 3.59 0.23 0.04", "Zn 14 (4 O) 3.59 -0.03 0.08", "O 72 (InZn3) 3.78 -0.19 -0.12", "Zn 56 (4 O) 3.85 -0.05 0.18", "Zn 22 (4 O) 3.95 0.16 -0.02"]}, "initial-state_shifts_in_r²SCAN_of_the_cell's_77_O": {"mean_change_from_the_perfect_film_of_the_13_within_4_Å_eV": 0.13, "greatest_eV": {"here": 0.67, "at_the_same_sites_in_the_perfect_film": 0.75}, "number_over_+0.8_eV": {"here": 0, "at_the_same_sites_in_the_perfect_film": 0}}, "rough_addition_to_the_shifts_beside_the_defect_if_it_were_alone,_with_no_background_or_free_carriers,_as_a_point_charge_in_the_film's_calculated_static_permittivity_eV": 0.23, "mean_seconds_for_one_hole_on_16_vCPUs,_with_the_last_two_starting_from_r²SCAN's_orbitals": {"the start in PBEsol": 125, "r²SCAN": 224, "LAK": 433, "HSE06": 1624}, "run_times": ["r²SCAN ground state, with core levels and field gradients, in VASP, 2 runs (150 atoms): 383 to 564 s each on 16 vCPUs (AMD EPYC).", "single points with a core hole in r²SCAN, then LAK, then HSE06, in VASP, 2 runs (150 atoms): 2,086 to 2,729 s each on 16 vCPUs (AMD EPYC).", "LAK ground state, with core levels and field gradients, in VASP (150 atoms): 373 s on 16 vCPUs (AMD EPYC).", "HSE06 ground state, with core levels and field gradients, in VASP (150 atoms): 2,057 s on 16 vCPUs (AMD EPYC)."]}